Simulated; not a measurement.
{"formula": "Ba3VO5", "space_group": "I4/mcm", "property": "relaxed structure and formation energy", "method": {"name": "r²SCAN+U (U = 1 eV on V)", "program": "dft", "known_error": "On oxides and halides with a U in our tests, it missed measured formation enthalpies by 0.03 eV per atom and volumes by 1% on average. Its competing phases and elements may have used any of our builds. Put on one zero, their energies agreed within 0.13 meV per atom in nine of ten, but about one magnetic run in fifty ended in another state."}, "notes": ["The hull is built from a list of measured and predicted phases of these elements, in the same method. Most of those were relaxed by a learned potential and then loosely by DFT, which in a few left the potential's cell as it was.", "The energies of the metals with a U, and of O₂, F₂ and Cl₂, each have a shift that is fitted to measured formation enthalpies.", "A label such as Ba1 counts that element's sites, in the structure's order.", "The formation energy is relative to bcc Ba, V's fitted energy and O₂'s fitted energy.", "The relaxed crystal is itself among the listed phases, one from the Materials Project.", "In our tests on six oxides and oxyhalides of Ti or V with one d electron, the gap in r²SCAN with a U was 0.1 to 0.7 eV too narrow in three, but about 0.8 too wide in the three whose measured gaps are only 0.1 to 0.2 eV.", "r²SCAN+U can choose the wrong magnetic order, or give one to a crystal that really has none.", "A U can give moments to a compound with one d electron that really has none, as it does the metal SrVO₃, and VO₂, whose ions really pair."], "caution": "Some of these results are doubtful; see the notes after them.", "values": {"formation_energy_eV_per_atom": -2.938, "energy_above_hull_meV_per_atom": 0, "band_gap_eV": 1.04, "gap_is_direct": false, "least_direct_gap_eV": 1.09, "density_g_per_cm3": 5.74, "volume_Å3_per_atom": 17.45, "magnetic_order": "antiferromagnetic", "kind_of_order_is_decided_in_this_method": false, "net_moment_μB_per_formula_unit": 0.0, "dimensions_of_bonding": 3, "is_polar": false, "nearest_neighbours_Å": {"V–O": 1.79, "Ba–O": 2.65}, "neighbours": {"Ba1": "10 O (2 at 2.97 and 8 at 3.04 Å)", "Ba2": "8 O (2 at 2.65, 2 at 2.67 and 4 at 2.97 Å)", "V": "4 O at 1.79 Å [VO₄ tetrahedron, angles 103 to 113°]", "O1": "6 Ba (4 at 2.67 and 2 at 2.97 Å)", "O2": "1 V at 1.79 Å and 5 Ba (1 at 2.65, 2 at 2.97 and 2 at 3.04 Å)"}, "shortest_distances_of_other_pairs_Å": {"Ba–V": 3.5, "Ba–Ba": 3.69}, "lowest_mixture_of_other_formulas": [{"formula": "Ba2VO4", "space_group": "P2_1/c", "share_of_atoms": 0.778, "formation_energy_eV_per_atom": -2.958, "structure_is_from": "the Materials Project"}, {"formula": "BaO", "space_group": "Fm-3m", "share_of_atoms": 0.222, "formation_energy_eV_per_atom": -2.833, "structure_is_from": "the Materials Project"}], "energy_above_that_mixture_meV_per_atom": -7}, "structure": {"cell": {"a": 7.269, "c": 11.891}, "sites": [["Ba", "4a", 0, 0, 0.25], ["Ba", "8h", 0.1796, 0.6796, 0], ["V", "4b", 0, 0.5, 0.25], ["O", "4c", 0, 0, 0], ["O", "16l", 0.1358, 0.6358, 0.344]], "relaxed_in": "r²SCAN+U (U = 1 eV on V)", "before_relaxation": {"source": "a calculated one from the Materials Project", "space_group": "I4/mcm", "cell": {"a": 7.312, "c": 11.935}, "sites": [["Ba", "4a", 0, 0, 0.25], ["Ba", "8h", 0.1785, 0.6785, 0], ["V", "4b", 0, 0.5, 0.25], ["O", "4c", 0, 0, 0], ["O", "16l", 0.1356, 0.6356, 0.3439]]}}, "notes_on_the_results": {"notes": ["A learned potential took the relaxation's first steps, and DFT finished it. Its relaxation looked for no distortion of lower symmetry, except any that an order of spins or orbitals brings. A separate calculation of its harmonic phonons, in the same method, gave an imaginary mode. That may mean that the crystal would distort at 0 K, but in a metal or a magnet it can also be only an error of that calculation. These values are for the structure as given.", "The lowest orders that were compared lie within 1 meV per magnetic atom of each other, so in this method the crystal would order only below about 10 K, if at all, unless other pairs of spins couple more strongly.", "Through its 10 O, Ba1 shares faces with 8 Ba, edges with 4 Ba and 4 V, and corners with 10 Ba. Through its 8 O, Ba2 shares faces with 9 Ba, edges with 2 V, and corners with 6 Ba and 2 V. Through its 4 O, V shares edges with 8 Ba, and corners with 4 Ba.", "Another structure of this formula, one built by analogy with a form of Ba₃GeO₅, in space group P4/ncc, lies 3 meV per atom below the crystal, which counts as a tie, and has nearly the same volume.", "The magnetic order is undecided, since the lowest states are too close to rank with confidence.", "The gap depends on the order: in r²SCAN+U and on the same k-points, another state, with a net moment of 1.0 μB per formula unit, has a gap that is 0.17 eV narrower.", "Occupations of the d shells' natural orbitals, out of 1 for each spin, with U = 1 eV on V: V, majority 0.98, 0.32 × 2, 0.27, 0.26 and minority 0.29 × 2, 0.25, 0.22, 0.17.", "The electrons with a U may settle in several states, and this is the lowest that a search found in this cell.", "The band gap is indirect, from the zone-boundary point k = (0, 0, 1) to Γ. The least direct gap lies at the zone-boundary point k = (0.5, 0.5, 0). Here k is in the reciprocal axes of the conventional cell."]}, "run_times": {"relaxation_and_ground_state": ["r²SCAN+U single point, 13 runs: from 7 s (18 atoms, 75 k-points, light settings) to 30 s (36 atoms, 32 k-points, spin-polarised, light settings) on 4 vCPUs, summing to 3.5 min.", "r²SCAN+U single point, 2 runs (36 atoms, 32 k-points, spin-polarised, light settings): 16 to 23 s each on 16 vCPUs (Intel Xeon).", "r²SCAN+U single point (36 atoms, 32 k-points, spin-polarised, light settings): 3 s on one H100 GPU.", "r²SCAN+U search for the lowest filling of the orbitals, 2 runs (18 atoms, 2×2×2 k-mesh, spin-polarised, light settings): 6 to 52 s each on 4 vCPUs.", "r²SCAN+U relaxation (18 atoms, 75 k-points, spin-polarised, 6 steps): 26 s on 4 vCPUs (Intel Xeon 6975P-C).", "r²SCAN+U single point with band energies, 3 runs (18 atoms, 5×5×5 k-mesh, spin-polarised): from 43 s (bands at 5 k-points) to 65 s (bands at 43 k-points) on 4 vCPUs, summing to 2.7 min.", "Together these used 41 vCPU-minutes and 3 s of an H100."]}}